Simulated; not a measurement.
{"title": "Sb dissolved in Nb₂N", "series": ["Guests in Nb₂N, between the sites", "Guests in Nb₂N, on the N site", "Guests in Nb₂N, on the Nb site", "Sb in conducting nitrides, between the sites", "Sb in conducting nitrides, on a metal's site", "Sb in conducting nitrides, on a non-metal's site"], "method": "Plane-wave PAW DFT in our DFT code, in a neutral periodic cell of the ideal crystal, of fixed size, at 0 K, with no zero-point energy or spin–orbit coupling. The learned potentials PET-MAD-S 1.6 and PET-OMat-S 1.0 proposed starting structures, and give none of the values. r²SCAN relaxed them with quicker settings: a 2×2×2 k-mesh, a smearing of 0.2 eV, coarser grids, larger cores for a host's late metals, and plane waves that fade out around 390 eV. r²SCAN's energies are single points at those structures, on a 6×6×6 mesh (interpolated from a coarser one) with that cutoff at 510 eV and a search for lower electronic and magnetic states, and are extrapolated from a smearing of 0.1 eV to none. PBEsol, RPBE and optB86b-vdW gave single points on the coarse mesh, with spin only where r²SCAN has moments and with those structures stretched to each one's own lattice, and take r²SCAN's correction for the mesh.", "definitions": "A solution energy is that of putting one guest atom in the crystal, and is positive where that costs energy. The guest comes from rhombohedral Sb. A removed host atom goes to a reservoir at either of two limits. Each is where the host meets that pure element (body-centred cubic Nb; N₂ gas) or, if that comes first, where the other element's vacancies cost nothing. Each method has its own limits, which are named as in r²SCAN. These are outer bounds, which ignore antisites, the host's other compounds and any that the guest would form. A relaxation volume is by how much the defect would swell the crystal at a fixed shape (which the bulk modulus also assumes), from the cell's pressure. The strain energy is roughly what that swelling would take off the solution energy, and hasn't been taken off. A route's highest saddle includes the making of any vacancy, and so is its activation energy in equilibrium, along its easiest direction. Routes and sites that aren't listed aren't compared, and may be lower.", "known_errors": "These solution energies haven't been checked against measurements. Interstitials' barriers in compounds haven't been checked against measurements. In compounds, activation energies were on average 51% off the measured ones, and 9 of 10 were too high. That misses our mark for the values. In tests, a final mesh 1.6 times as dense moved 9 solution energies by 0.03 eV on average (0.9% of their size, and 0.06 eV at most). Cells of twice the size moved 15 solution energies by 0.05 eV on average (1.4% of their size, and 0.19 eV at most). VASP in our DFT code's place moved 9 solution energies by 0.01 eV on average (0.3% of their size, and 0.03 eV at most).", "doubts": ["Some of these results are doubtful; see the notes after them."], "host": {"name": "Nb₂N", "structure": "ε-Fe₂N type, a hexagonal metal with half its octahedral holes filled", "space_group": "P-31m (162)", "r²SCAN lattice constants, Å": [5.304, 5.304, 4.977], "r²SCAN bulk modulus, GPa": 270, "supercell": "108 sites, at least 11.72 Å from their images", "formation energy, eV per atom": {"r²SCAN": -1.05, "PBEsol": -1.07, "RPBE": -0.81, "optB86b-vdW": -1.05}, "r²SCAN mean Bader charges, e": {"Nb": 0.89, "N": -1.78}, "r²SCAN chemical potentials, in eV from the pure elements'": {"Nb-rich": {"Nb": 0.0, "N": -3.15}, "N-rich": {"Nb": -1.58, "N": 0.0}}}, "sites": {"on the Nb site": {"solution energy, eV": {"against pure Nb": {"r²SCAN": 3.9, "PBEsol": 3.69, "RPBE": 3.68, "optB86b-vdW": 3.76}, "Nb-rich": {"r²SCAN": 3.9, "PBEsol": 3.69, "RPBE": 3.68, "optB86b-vdW": 3.76}, "N-rich": {"r²SCAN": 2.32, "PBEsol": 2.09, "RPBE": 2.47, "optB86b-vdW": 2.19}}, "agreement": "r²SCAN, PBEsol, RPBE and optB86b-vdW put its value against pure Nb from 3.68 to 3.90 eV, a spread of 6% of r²SCAN's value.", "in r²SCAN": {"guest's nearest atoms' distances, Å": {"N": [2.34, 2.48, 2.48], "Nb": [2.87, 2.94, 2.94, 3.04, 3.04]}, "guest's Bader charge, e": -0.24, "guest's Bader volume, Å³": 20.8, "guest's moment, μB": 0.0, "relaxation volume, Å³": 5.4, "those distances in the perfect crystal, Å": {"N": [2.16, 2.17, 2.17]}, "guest's distance from the site, Å": 0.18, "largest move of a host atom, Å": 0.26, "strain energy of the fixed cell, eV": 0.02, "atoms around the guest (x y z from it, Å)": "N -1.00 1.73 1.22; N 1.93 0.03 -1.56; N -0.99 -1.66 -1.56; Nb 0.86 -1.50 2.30; Nb 0.85 1.59 2.32; Nb -1.81 0.05 2.32; Nb 2.64 -1.49 -0.22; Nb -0.04 -3.03 -0.22; Nb -0.02 3.08 -0.15; Nb -2.66 1.55 -0.15; Nb 2.66 1.55 -0.20; Nb -2.67 -1.54 -0.20; Nb 0.89 1.51 -2.68; Nb 0.89 -1.54 -2.66; Nb -1.76 -0.02 -2.68"}}, "on the N site": {"solution energy, eV": {"against pure N": {"r²SCAN": 8.7, "PBEsol": 9.01, "RPBE": 8.03, "optB86b-vdW": 8.86}, "Nb-rich": {"r²SCAN": 5.54, "PBEsol": 5.79, "RPBE": 5.6, "optB86b-vdW": 5.71}, "N-rich": {"r²SCAN": 8.7, "PBEsol": 9.01, "RPBE": 8.03, "optB86b-vdW": 8.86}}, "agreement": "r²SCAN, PBEsol, RPBE and optB86b-vdW put its value against pure N from 8.03 to 9.01 eV, a spread of 11% of r²SCAN's value.", "in r²SCAN": {"guest's nearest atoms' distances, Å": {"Nb": [2.54, 2.54, 2.55, 2.55, 2.55, 2.55], "N": [3.15, 3.18, 3.18]}, "guest's Bader charge, e": -1.1, "guest's Bader volume, Å³": 22.3, "guest's moment, μB": 0.0, "relaxation volume, Å³": 25.8, "those distances in the perfect crystal, Å": {"Nb": [2.17, 2.17, 2.17, 2.17, 2.17, 2.17]}, "guest's distance from the site, Å": 0.02, "largest move of a host atom, Å": 0.44, "strain energy of the fixed cell, eV": 0.39, "atoms around the guest (x y z from it, Å)": "Nb -1.20 1.67 -1.49; Nb -2.04 0.20 1.50; Nb -0.83 -1.90 -1.48; Nb 1.22 1.66 1.49; Nb 2.07 0.19 -1.47; Nb 0.87 -1.88 1.48; N -2.73 1.57 0.01; N 2.76 1.57 0.01; N 0.02 -3.18 0.01", "each Wyckoff site's energy over the lowest, with the quicker settings, eV": [["1a", 0.85], ["2d", 0.0]]}}, "added, as an interstitial": {"solution energy, eV": {"r²SCAN": 7.94, "PBEsol": 8.13, "RPBE": 7.9, "optB86b-vdW": 7.94}, "agreement": "r²SCAN, PBEsol, RPBE and optB86b-vdW put it from 7.90 to 8.13 eV, a spread of 3% of r²SCAN's value.", "in r²SCAN": {"form": "The guest is on a site of N, 0.38 Å from its centre. An atom of N (3.2 Å from the guest) lies off the sites, 2.14 Å from an atom of Nb.", "guest's nearest atoms' distances, Å": {"Nb": [2.54, 2.54, 2.57, 2.58, 2.63, 2.66], "N": [2.95, 3.11, 3.16]}, "guest's Bader charge, e": -0.97, "guest's Bader volume, Å³": 21.8, "guest's moment, μB": 0.0, "relaxation volume, Å³": 29.0, "atoms around the guest (x y z from it, Å)": "Nb 1.51 1.38 1.50; Nb -1.25 1.36 -1.75; Nb -2.13 -0.23 1.43; Nb 2.08 -0.28 -1.49; Nb 0.97 -2.08 1.27; Nb -0.82 -2.06 -1.47; N -2.69 1.21 -0.11; N 2.86 1.20 -0.15; N -2.57 -1.84 -0.09; Nb -1.61 2.68 1.12; N 0.08 -3.44 -0.11", "strain energy of the fixed cell, eV": 0.49}}}, "compared": {"Nb-rich": {"lowest of these sites": {"r²SCAN": "Nb site", "PBEsol": "Nb site", "RPBE": "Nb site", "optB86b-vdW": "Nb site"}, "each route's highest saddle over the guest on its lowest site, eV": {"as an interstitial": {"r²SCAN": 5.03, "PBEsol": 5.09, "RPBE": 5.03, "optB86b-vdW": 4.86}, "by Nb vacancies": {"r²SCAN": 4.6, "PBEsol": 5.0, "RPBE": 4.4, "optB86b-vdW": 4.79}}, "lowest of these routes": {"r²SCAN": "by Nb vacancies", "PBEsol": "by Nb vacancies", "RPBE": "by Nb vacancies", "optB86b-vdW": "by Nb vacancies"}}, "N-rich": {"lowest of these sites": {"r²SCAN": "Nb site", "PBEsol": "Nb site", "RPBE": "Nb site", "optB86b-vdW": "Nb site"}, "each route's highest saddle over the guest on its lowest site, or in a pair with a vacancy where that lies lower, eV": {"as an interstitial": {"r²SCAN": 7.17, "PBEsol": 6.92, "RPBE": 6.48, "optB86b-vdW": 6.76}, "by Nb vacancies": {"r²SCAN": 3.59, "PBEsol": 3.6, "RPBE": 3.41, "optB86b-vdW": 3.54}}, "such a pair's depth under the lowest site, with its vacancy paid for and with no clusters, eV": {"on Nb sites": {"r²SCAN": 0.56, "PBEsol": 0.22, "RPBE": 0.23, "optB86b-vdW": 0.33}}, "lowest of these routes": {"r²SCAN": "by Nb vacancies", "PBEsol": "by Nb vacancies", "RPBE": "by Nb vacancies", "optB86b-vdW": "by Nb vacancies"}}}, "notes_on_the_results": {"doubts": ["With the quicker settings r²SCAN also found a structure 0.95 eV under the lowest interstitial, in which the defect has come apart or disordered the host. It isn't counted.", "The route as an interstitial has doubts, which its own record lists.", "The route by Nb vacancies has doubts, which its own record lists."]}, "run_times": ["r²SCAN relaxation of the perfect supercell, in our DFT code (108 atoms): 61 s on 16 vCPUs (AMD EPYC).", "r²SCAN single points at the full cutoff, on the fine mesh with a search for lower electronic states, and on the coarse mesh, in our DFT code (108 atoms): 679 s on 16 vCPUs (AMD EPYC).", "single points in PBEsol, RPBE, optB86b-vdW, in our DFT code (108 atoms): 146 s on 8 vCPUs (AMD EPYC).", "relaxations of a reference crystal or molecule in each functional, in our DFT code, 8 runs (1 to 9 atoms): 7 to 87 s each on 8 vCPUs (AMD EPYC).", "a search for single sites' forms with the learned potential PET-OMat-S 1.0, which only proposes structures, 2 runs (108 atoms): 80 to 262 s each on 4 vCPUs (AMD EPYC).", "r²SCAN relaxations of one site, in our DFT code, 2 runs (108 atoms): 93 to 391 s each on 8 vCPUs (AMD EPYC 9755).", "r²SCAN single points at the full cutoff, on the fine mesh with a search for lower electronic states, and on the coarse mesh, in our DFT code, 8 runs (108 to 109 atoms): 33 to 46 s each on one H100.", "single points in PBEsol, RPBE, optB86b-vdW, in our DFT code, 3 runs (108 to 109 atoms): 10 to 30 s each on one H100.", "a search for forms and paths with the learned potential PET-OMat-S 1.0, which only proposes structures (109 atoms): 1,269 s on 8 vCPUs (Intel Xeon).", "a stretch of the search for the lowest path, which is many r²SCAN relaxations and elastic bands, in our DFT code (109 atoms): 444 s on one H100."]}